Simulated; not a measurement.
{"formula": "Ca6Al2O", "space_group": "C2/m", "property": "plasma frequency and Fermi velocity", "method": {"name": "r²SCAN", "program": "The DFT code and BoltzTraP2 26.3.1", "known_error": "In our tests on 28 metals, its plasma frequencies missed the measured ones by 13% in the median and were mostly too high, most of all in the magnets Fe and FeSn, at 1.7 and 2.6 times the measured."}, "notes": ["BoltzTraP2 interpolated the bands from 7050 irreducible k-points. The sums over the Fermi surface are at 300 K, without spin–orbit coupling. The plasma frequency is Drude's, unscreened. All electrons are taken to have one mean free path λ, which isn't calculated. Correlations that make electrons heavier are left out.", "These are the figures of the magnetic order that is given, and can change much with that order."], "caution": "Some of these results are doubtful; see the notes after them.", "values": {"plasma_frequency_eV": 0.79, "rms_fermi_velocity_1e5_m_per_s": 2.54, "resistivity_times_mean_free_path_1e-16_ohm_m2": 229, "lowest_plasma_frequency_eV": 0.71, "highest_plasma_frequency_eV": 0.91, "resistivity_times_mean_free_path_along_best_axis_1e-16_ohm_m2": 161, "resistivity_times_mean_free_path_along_worst_axis_1e-16_ohm_m2": 303}, "structure": {"cell": {"a": 11.806, "b": 7.141, "c": 7.235, "beta": 127.85}, "sites": [["Ca", "4i", 0.2469, 0, 0.2984], ["Ca", "8j", 0.029, 0.2384, 0.793], ["Al", "4i", 0.2489, 0, 0.7449], ["O", "2a", 0, 0, 0]], "relaxed_in": "r²SCAN", "starting_structure": "a calculated one from the Alexandria database"}, "ground_state": {"method": "r²SCAN", "program": "dft", "energy_above_hull_meV_per_atom": 51, "magnetic_order": "antiferromagnetic"}, "notes_on_the_results": {"notes": ["The plasma frequency is 0.91 eV at 4° from the normal to the bc plane, 0.74 at 4° from c and 0.71 along b, with a root mean square of 0.79. On their own k-mesh, these sums have 0.099 states per eV and atom at the Fermi level.", "The resistivity times λ is 161 × 10⁻¹⁶ Ω m² at 2° from the normal to the bc plane, 281 at 2° from c and 303 along b, with a harmonic mean of 229.", "In this method it has few carriers, whose number rests on a slight overlap of the bands, so these figures are only rough.", "The remaining notes are on the crystal's structure and ground state.", "Each spin is spread over several atoms or lies between them. The spin density's absolute value adds up to 1.40 μB per formula unit, and the moments within atomic spheres, without their signs, to 0.28. The state that counts as parallel spins has a net moment of 1.02 μB per formula unit. DFT often gives a metal weak moments that the real one lacks, so this one's may not be real."]}, "run_times": {"this_property": ["r²SCAN single point with band energies (18 atoms, 196 k-points, bands at 57 k-points, spin-polarised): 2.1 min on 4 vCPUs (Intel Xeon).", "r²SCAN single point with band energies, 18 runs (18 atoms, 196 k-points, spin-polarised): from 92 s (bands at 320 k-points) to 22 min (bands at 821 k-points) on 16 vCPUs (Intel Xeon), summing to 98 min.", "BoltzTraP2, band interpolation and Boltzmann transport, 5 runs (18 atoms, 14 bands): from 6 s (57 irreducible k-points) to 39 s (2,464 irreducible k-points) on 4 vCPUs (AMD EPYC), summing to 67 s.", "BoltzTraP2, band interpolation and Boltzmann transport (18 atoms, 14 bands, 7,050 irreducible k-points): 2.2 min on 32 vCPUs (AMD EPYC).", "Together these used 28 vCPU-hours."]}}